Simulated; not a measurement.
{"formula": "Mn2CrGeSe6", "space_group": "R3", "property": "orbital make-up of the electronic states", "method": {"name": "r²SCAN, with Löwdin's projections of the states", "program": "our DFT code", "known_error": "In our tests on 61 crystals, our DFT code and VASP agreed within 0.05 eV on a centre and 1 point on a share nine times in ten, but another choice of orbitals often changes a share by 10 to 60% of itself, and typically moves a centre by 0.1 eV, or by 0.3 for an early metal's d and 0.7 for a metal's p."}, "notes": ["Our DFT code projects the states on free atoms' orbitals, made orthogonal by Löwdin's method, and our own script averages over energy, so counts and shares are approximate.", "A shell's centre is the mean energy of the middle 80% of its filled states, over all its element's atoms, and its marks are the means around their 10% and 90% points. Its count includes its share of the bonds, so a formally empty shell has one too.", "Energies are from the Fermi level, and states are counted down to −12 eV, or −17 for Cr 3d, Ge 4s, Ge 4p and Se 4p. A shell may have gaps between its marks, so its centre is a mean and needn't be a level. Weight in a distant band can pull a mark far out, and the centre too.", "Densities of states are of both spins, and are converged to about 5%, except beside narrow peaks and in dips. Those at the Fermi level are averaged over about 0.1 eV, so beside a steep edge they take in its tail.", "The rest of the states lies in shells that aren't named, such as most elements' outer s, or in no orbital, as between the atoms. Most metals' empty p shells aren't projected on, so their neighbours' counts and shares take in part of that weight.", "These states are calculated without spin–orbit coupling, which would split Se 4p.", "The remaining notes are on the crystal's structure and ground state.", "Without a U, r²SCAN can turn an insulating sulfide or selenide with moments into a metal, as r²SCAN did GaV₄S₈ in our tests, though most such metals had no gap in HSE06 either.", "r²SCAN can give a metal moments that are too large, or that the real one lacks, and can choose the wrong order."], "structure": {"cell": {"a": 6.499, "c": 17.429}, "sites": [["Mn", "3a", 0, 0, 0], ["Mn", "3a", 0, 0, 0.4942], ["Cr", "3a", 0, 0, 0.6869], ["Ge", "3a", 0, 0, 0.1939], ["Se", "9b", -0.0014, 0.6844, 0.0898], ["Se", "9b", 0.0229, 0.3757, 0.2588]], "relaxed_in": "r²SCAN", "starting_structure": "a calculated one from the Alexandria database"}, "values": {"filled_shells": {"Mn 3d": {"electrons_per_atom": 5.3, "centre_eV": -3.59, "lower_mark_eV": -4.9, "upper_mark_eV": -1.7}, "Cr 3d": {"electrons_per_atom": 4.8, "centre_eV": -2.48, "lower_mark_eV": -5.0, "upper_mark_eV": -1.2}, "Ge 4s": {"electrons_per_atom": 1.7, "centre_eV": -7.71, "lower_mark_eV": -12.7, "upper_mark_eV": -1.0}, "Ge 4p": {"electrons_per_atom": 2.1, "centre_eV": null, "lower_mark_eV": null, "upper_mark_eV": -1.8}, "Se 4p": {"electrons_per_atom": 4.6, "centre_eV": -3.19, "lower_mark_eV": -5.6, "upper_mark_eV": -1.1}}, "states_at_the_fermi_level_per_eV_per_atom": 0.26, "mean_states_per_eV_per_atom_in_ranges_from_the_fermi_level": {"−1.5 to 0 eV": 0.47, "−0.3 to 0 eV": 0.34, "0 to 0.3 eV": 0.3, "0 to 1.5 eV": 0.41}, "shares_at_the_fermi_level_percent": {"Se 4p": 62, "Mn 3d": 17, "Cr 3d": 8, "Ge 4s": 6, "Ge 4p": 1, "the rest": 5}, "states_at_the_fermi_level_per_eV_per_atom_of_its_element": {"Mn 3d": 0.22, "Cr 3d": 0.2, "Ge 4s": 0.17, "Ge 4p": 0.038, "Se 4p": 0.27}}, "ground_state": {"method": "r²SCAN", "program": "our DFT code", "energy_above_hull_meV_per_atom": 108, "magnetic_order": "ferromagnetic"}, "notes_on_the_results": {"notes": ["Part of Ge 4p lies far down, among the s bands, which pull its lower mark down to −13.5 eV, and can pull its centre too, which comes out at −5.43 eV, so neither is given as a value.", "Within 1.5 eV of the Fermi level the density of states, per eV and atom and averaged over about 0.1 eV, is highest (1.06) at +1.35 eV. Within 1.5 eV of the Fermi level it is lowest (0.18) at +1.05 eV."]}, "run_times": {"this_property": ["Our DFT code, r²SCAN single point with density of states (10 atoms, 7×7×7 k-mesh, 12×12×12 k-mesh for the density of states, spin-polarised): 2.0 min on 16 vCPUs (AMD EPYC)."]}}